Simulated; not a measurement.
{"formula": "V4WRu", "space_group": "Cmmm", "property": "plasma frequency and Fermi velocity", "method": {"name": "r²SCAN", "program": "The DFT code and BoltzTraP2 26.3.1", "known_error": "In our tests on 28 metals, its plasma frequencies missed the measured ones by 13% in the median and were mostly too high, most of all in the magnets Fe and FeSn, at 1.7 and 2.6 times the measured."}, "notes": ["BoltzTraP2 interpolated the bands from 1026 irreducible k-points. The sums over the Fermi surface are at 300 K, without spin–orbit coupling. The plasma frequency is Drude's, unscreened. All electrons are taken to have one mean free path λ, which isn't calculated. Correlations that make electrons heavier are left out."], "values": {"plasma_frequency_eV": 5.61, "rms_fermi_velocity_1e5_m_per_s": 6.02, "resistivity_times_mean_free_path_1e-16_ohm_m2": 9.84, "lowest_plasma_frequency_eV": 5.05, "highest_plasma_frequency_eV": 6.04, "resistivity_times_mean_free_path_along_best_axis_1e-16_ohm_m2": 8.64, "resistivity_times_mean_free_path_along_worst_axis_1e-16_ohm_m2": 11.6}, "structure": {"cell": {"a": 4.244, "b": 9.045, "c": 4.247}, "sites": [["V", "4i", 0, 0.332, 0], ["V", "4j", 0, 0.1666, 0.5], ["W", "2a", 0, 0, 0], ["Ru", "2c", 0.5, 0, 0.5]], "relaxed_in": "r²SCAN", "starting_structure": "a calculated one from the Alexandria database"}, "ground_state": {"method": "r²SCAN", "program": "dft", "energy_above_hull_meV_per_atom": 9, "magnetic_order": "none"}, "notes_on_the_results": {"notes": ["The plasma frequency is 6.04 eV along a, 5.68 along c and 5.05 along b, with a root mean square of 5.61. On their own k-mesh, these sums have 0.45 states per eV and atom at the Fermi level.", "The resistivity times λ is 8.64 × 10⁻¹⁶ Ω m² along a, 9.70 along c and 11.6 along b, with a harmonic mean of 9.84."]}, "run_times": {"this_property": ["r²SCAN single point with band energies, 3 runs (6 atoms, 640 k-points): from 13 s (bands at 168 k-points) to 27 s (bands at 320 k-points) on 4 vCPUs, summing to 64 s.", "r²SCAN single point with band energies, 2 runs (6 atoms, 640 k-points): 9 s (bands at 1,026 k-points) and 11 s (bands at 434 k-points) on 16 vCPUs (AMD EPYC).", "BoltzTraP2, band interpolation and Boltzmann transport, 3 runs (6 atoms, 8 bands): from 8 s (168 irreducible k-points) to 10 s (1,026 irreducible k-points) on 4 vCPUs (AMD EPYC), summing to 26 s.", "Together these used 11 vCPU-minutes."]}}